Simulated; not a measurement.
{"formula": "Li2SiO3", "space_group": "Cmc2_1", "property": "lattice thermal conductivity", "of": {"temperature_K": 300}, "method": {"name": "the phonons' Boltzmann equation with three-phonon, four-phonon and isotope scattering, and wave-like tunnelling between branches, on forces from r²SCAN", "program": "The DFT code, phono3py 4.13 and FourPhonon 1.3, with our own scripts for the force constants", "known_error": "In our test of r²SCAN near 300 K on 44 crystals that are bonded in three dimensions, it lay typically 13% above single crystals' measured values and 50% above polycrystals', and one in ten was off by a factor of 2."}, "notes": ["The conductivity is a mean over directions, for the perfect lattice as it is at 0 K, whether or not that survives to this temperature.", "The force constants were fitted to the forces in 118 randomly displaced supercells, with Born charges found by perturbation theory with r²SCAN.", "The strongest bonds set the cubic forces' share, which says little of a loosely held atom.", "The carriers' medians are weighted by the heat that each mode carries, and that of the free path needn't be the product of the other two. These medians follow whichever modes still carry the heat, so more scattering can raise them.", "Branches are counted from the lowest at each wavevector.", "The phonons' mesh has 810 wavevectors, and a listed mode's share of the heat is that of all its equivalent wavevectors together. The modes nearest Γ also stand for the longer waves that the mesh misses, so their shares, and those of the lowest frequencies, depend on the mesh.", "Tunnelling between branches is in the conductivity, and is left out of the shares of the heat and of the medians.", "The crystal is taken as perfectly ordered, and any mixing of its elements on one kind of site, as in a solid solution, would usually lower the conductivity, and greatly if their masses differ widely.", "An element's sites are numbered in the order in which the structure lists them.", "Wavevectors q are in the reciprocal axes of the conventional cell.", "The remaining notes are on the crystal's structure and ground state.", "The gap in r²SCAN is typically 20 to 30% too narrow, by our tests."], "structure": {"cell": {"a": 9.353, "b": 5.364, "c": 4.665}, "sites": [["Li", "8b", 0.1741, 0.1562, 0], ["Si", "4a", 0, 0.3281, 0.4959], ["O", "4a", 0, 0.3845, 0.8503], ["O", "8b", 0.1452, 0.1901, 0.4128]], "relaxed_in": "r²SCAN", "starting_structure": "a measured one from the Crystallography Open Database"}, "values": {"conductivity_W_per_m_K": 13, "conductivity_by_axis_W_per_m_K": {"a": 11, "b": 13, "c": 16}, "isotopically_pure_conductivity_W_per_m_K": 13, "conductivity_in_100_nm_grains_W_per_m_K": 8.4, "conductivity_by_axis_within_one_100_nm_grain_W_per_m_K": {"a": 6.8, "b": 8.0, "c": 10}, "frequency_below_which_heat_is_carried_in_100_nm_grains_cm-1": {"50%": 128, "90%": 328}, "percent_of_heat_by_the_lowest_three_branches_in_100_nm_grains": 67, "lattice_thermal_diffusivity_mm2_per_s": 4.8, "isochoric_heat_capacity_MJ_per_m3_K": 2.77, "heat_carriers": {"median_free_path_nm": 46, "median_speed_km_per_s": 4.3, "median_lifetime_ps": 9.6, "percent_of_heat_capacity_that_carries_half_the_heat": 0.99}, "frequency_below_which_heat_is_carried_cm-1": {"50%": 91, "90%": 260}, "percent_of_heat_by_frequency_cm-1": {"0 to 50": 17, "50 to 100": 37, "100 to 150": 19, "150 to 200": 10, "200 to 250": 5, "250 to 300": 3, "300 to 350": 2, "350 to 400": 2, "over 400": 4}, "percent_of_heat_by_branch": {"1": 27, "2": 33, "3": 18, "4": 4, "5": 3, "6": 2, "7 to 36": 12}, "modes_that_carry_the_most_heat": [{"branch": 2, "at": "q = (0, 0, 1/9)", "equivalent_wavevectors": 2, "frequency_cm-1": 42, "speed_km_per_s": 5.3, "lifetime_ps": 63, "percent_of_heat": 2.5}, {"branch": 2, "at": "q = (0, 1/9, 0)", "equivalent_wavevectors": 2, "frequency_cm-1": 38, "speed_km_per_s": 5.5, "lifetime_ps": 69, "percent_of_heat": 2.4}, {"branch": 2, "at": "q = (1/5, 1/9, 1/9)", "equivalent_wavevectors": 8, "frequency_cm-1": 61, "speed_km_per_s": 4.6, "lifetime_ps": 28, "percent_of_heat": 2.3}, {"branch": 1, "at": "q = (1/5, 1/9, 1/9)", "equivalent_wavevectors": 8, "frequency_cm-1": 56, "speed_km_per_s": 4.4, "lifetime_ps": 30, "percent_of_heat": 2.2}, {"branch": 1, "at": "q = (1/5, 1/9, 0)", "equivalent_wavevectors": 4, "frequency_cm-1": 44, "speed_km_per_s": 4.4, "lifetime_ps": 55, "percent_of_heat": 2.2}, {"branch": 1, "at": "q = (0, 0, 1/9)", "equivalent_wavevectors": 2, "frequency_cm-1": 38, "speed_km_per_s": 4.7, "lifetime_ps": 71, "percent_of_heat": 2.2}, {"branch": 2, "at": "q = (1/5, 1/9, 0)", "equivalent_wavevectors": 4, "frequency_cm-1": 50, "speed_km_per_s": 5.1, "lifetime_ps": 37, "percent_of_heat": 2.0}, {"branch": 1, "at": "q = (1/5, 0, 1/9)", "equivalent_wavevectors": 4, "frequency_cm-1": 50, "speed_km_per_s": 4.8, "lifetime_ps": 36, "percent_of_heat": 1.9}], "heat_capacity_weighted_anharmonic_linewidth_percent_of_frequency": 1.4, "cubic_forces_at_classical_thermal_displacements_percent_of_harmonic": 16, "four_phonon_percent_of_heat_carrying_phonons_scattering": 7, "tunnelling_percent_of_conductivity": 3}, "ground_state": {"method": "r²SCAN", "program": "dft", "energy_above_hull_meV_per_atom": 0, "magnetic_order": "none"}, "notes_on_the_results": {"notes": ["The conductivity would be 7% higher without four-phonon scattering, and 1% lower in the relaxation-time approximation.", "Our own correction for the longest sound waves, which phono3py's mesh samples poorly, gives 14% of the conductivity.", "The grains' walls are taken to scatter every phonon. The conductivity in grains includes 0.47 W/(m K) of tunnelling, which was calculated again with the walls' scattering added to the modes' widths. The values by axis within one grain include tunnelling.", "Tunnelling isn't calculated again for the mean values without four-phonon scattering and with one isotope of each element, but is held at 0.46 W/(m K).", "By the fitted force constants, the lowest optical mode at Γ is 209 cm⁻¹, moving the atoms mostly along a, with 65% of its kinetic energy on O (60% on O2), 22% on Si and 14% on Li; and the lowest mode of the waves that double the cell, at q = (1/2, 1/2, 0), is 119 cm⁻¹, with 64% of its kinetic energy on O (37% on O1 and 27% on O2) and 29% on Si. A mode can be low because its atoms are heavy, so these shares needn't show which atom is held most loosely.", "A separate calculation of its harmonic spectrum, by frozen waves, found no imaginary mode at its own wavevectors."]}, "run_times": {"this_property": ["Drawing of randomly displaced supercells: 2 s on 4 vCPUs (AMD EPYC).", "r²SCAN single point, 38 runs: from 6 s (60 atoms, 2×2×2 k-mesh) to 13 s (60 atoms, 12 k-points) on 16 vCPUs, summing to 5.2 min.", "r²SCAN single point, 84 runs: from 9 s (36 atoms, 12 k-points) to 21 s (48 atoms, 12 k-points) on 4 vCPUs (AMD EPYC), summing to 19 min.", "r²SCAN DFPT permittivity and Born charges with their ground state (12 atoms, 96 k-points, further k-points of its own for the field's response): 8 s on 16 vCPUs (AMD EPYC).", "phono3py and FourPhonon, phonon Boltzmann transport with three-phonon scattering and randomly sampled four-phonon processes, after a fit of force constants to given forces (12 atoms, 810 three-phonon q-points): 6.3 min on 16 vCPUs (AMD EPYC).", "Together these used 4.4 vCPU-hours."]}}